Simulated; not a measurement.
{"formula": "Ta2Be3Al", "space_group": "P6_3/mmc", "property": "relaxed structure and formation energy", "method": {"name": "r²SCAN", "program": "dft", "known_error": "On alloys and other crystals with few anions or none in our tests, it missed measured formation enthalpies by 0.05 eV per atom and volumes by 1.5% on average. Its competing phases and elements may have used any of our builds. Put on one zero, their energies agreed within 0.13 meV per atom in nine of ten, but about one magnetic run in fifty ended in another state."}, "notes": ["A learned potential took the relaxation's first steps, and DFT finished it. No distortion of lower symmetry was looked for, except any that an order of spins or orbitals brings, so the crystal may be unstable against one.", "The values with spin–orbit coupling rest on a further run, with no atom moved. All the others leave it out.", "The hull is built from a list of measured and predicted phases of these elements, in the same method. Most of those were relaxed by a learned potential and then loosely by DFT, which in a few left the potential's cell as it was.", "In our tests the cohesive energies of 22 transition metals missed by 0.4 eV per atom on average, and a compound carries its elements' errors in proportion.", "The states at the Fermi level are averaged over about 0.1 eV.", "The formation energy is relative to bcc Ta, hcp Be and fcc Al.", "Our list of phases has no other structure of this formula, so none was compared."], "values": {"formation_energy_eV_per_atom": -0.318, "energy_above_hull_meV_per_atom": 0, "cohesive_energy_eV_per_atom": 5.47, "band_gap_eV": 0.0, "states_at_fermi_level_per_eV_per_atom": 0.53, "unenhanced_sommerfeld_coefficient_mJ_per_K2_per_mol_of_atoms": 1.26, "density_g_per_cm3": 9.21, "volume_Å3_per_atom": 12.49, "magnetic_order": "none", "formation_energy_with_spin_orbit_eV_per_atom": -0.322, "band_gap_with_spin_orbit_eV": 0.0, "states_at_fermi_level_with_spin_orbit_per_eV_per_atom": 0.55, "dimensions_of_bonding": 3, "is_polar": false, "nearest_neighbours_Å": {"Be–Be": 2.19, "Be–Al": 2.42, "Ta–Be": 2.73}, "neighbours": {"Ta": "9 Be (3 at 2.73 and 6 at 2.77 Å), 3 Al at 2.79 Å and 4 Ta (1 at 2.82 and 3 at 2.92 Å)", "Be": "4 Be (2 at 2.19 and 2 at 2.56 Å), 2 Al at 2.42 Å and 6 Ta (2 at 2.73 and 4 at 2.77 Å) [icosahedron]", "Al": "6 Be at 2.42 Å and 6 Ta at 2.79 Å [icosahedron]"}, "shortest_distances_of_other_pairs_Å": {"Al–Al": 3.83}, "lowest_mixture_of_other_formulas": [{"formula": "TaBeAl", "space_group": "Amm2", "share_of_atoms": 0.5, "formation_energy_eV_per_atom": -0.367, "structure_is_by_analogy": true}, {"formula": "TaBe3", "space_group": "R-3m", "share_of_atoms": 0.381, "formation_energy_eV_per_atom": -0.264, "structure_is_from": "the Materials Project"}, {"formula": "Ta3Be2", "space_group": "P4/mbm", "share_of_atoms": 0.119, "formation_energy_eV_per_atom": -0.203, "structure_is_from": "the Materials Project"}], "energy_above_that_mixture_meV_per_atom": -10}, "structure": {"cell": {"a": 4.752, "c": 7.665}, "sites": [["Ta", "4f", "1/3", "2/3", 0.066], ["Be", "6h", 0.8202, 0.6404, 0.25], ["Al", "2a", 0, 0, 0]], "relaxed_in": "r²SCAN", "before_relaxation": {"source": "a calculated one from the Alexandria database", "space_group": "P6_3/mmc", "cell": {"a": 4.766, "c": 7.692}, "sites": [["Ta", "4f", "1/3", "2/3", 0.0665], ["Be", "6h", 0.8199, 0.6398, 0.25], ["Al", "2a", 0, 0, 0]]}}, "notes_on_the_results": {"notes": ["The relaxed crystal is itself among the listed phases, one from Alexandria.", "No lower state came from starting with parallel or opposed spins."]}, "run_times": {"relaxation_and_ground_state": ["The learned potential PET-MAD, first guess at the structure, which DFT may not use (12 atoms): 8 s on 4 vCPUs (AMD EPYC).", "r²SCAN single point, 11 runs: from 3 s (12 atoms, 320 k-points, light settings) to 26 s (24 atoms, 160 k-points, spin-polarised, light settings) on 4 vCPUs, summing to 2.3 min.", "r²SCAN relaxation (12 atoms, 320 k-points, 6 steps): 7 s on 4 vCPUs (AMD EPYC 9R45).", "r²SCAN single point with band energies (12 atoms, 320 k-points, bands at 138 k-points): 7 s on 4 vCPUs (AMD EPYC 9R45).", "r²SCAN single point with density of states (12 atoms, 144 k-points, 1,152-point k-mesh for the density of states): 9 s on 4 vCPUs (AMD EPYC 9R45).", "r²SCAN+SOC single point with density of states (12 atoms, 144 k-points, 1,152-point k-mesh for the density of states): 4 s on one H100 GPU.", "Together these used 11 vCPU-minutes and 4 s of an H100."]}}